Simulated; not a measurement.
{"formula": "SrPd4Sn6", "space_group": "I-42m", "property": "relaxed structure and formation energy", "method": {"name": "r²SCAN", "program": "dft", "known_error": "On alloys and other crystals with few anions or none in our tests, it missed measured formation enthalpies by 0.05 eV per atom and volumes by 1.5% on average. Its competing phases and elements may have used any of our builds. Put on one zero, their energies agreed within 0.13 meV per atom in nine of ten, but about one magnetic run in fifty ended in another state."}, "notes": ["A learned potential took the relaxation's first steps, and DFT finished it. No distortion of lower symmetry was looked for, except any that an order of spins or orbitals brings, so the crystal may be unstable against one.", "The values with spin–orbit coupling rest on a further run, with no atom moved. All the others leave it out.", "The hull is built from a list of measured and predicted phases of these elements, in the same method. Most of those were relaxed by a learned potential and then loosely by DFT, which in a few left the potential's cell as it was.", "In our tests the cohesive energies of 22 transition metals missed by 0.4 eV per atom on average, and a compound carries its elements' errors in proportion.", "The states at the Fermi level are averaged over about 0.1 eV.", "A label such as Sn1 counts that element's sites, in the structure's order.", "The formation energy is relative to fcc Sr (ferromagnetic in r²SCAN, unlike the real metal; the moments lower that metal by about 8 meV per Sr atom), fcc Pd (ferromagnetic in r²SCAN, unlike the real metal; the moments lower that metal by about 10 meV per Pd atom) and grey Sn.", "Our list of phases has no other structure of this formula, so none was compared.", "r²SCAN puts grey tin, the reference for Sn, about 0.1 eV per atom too far below white tin, the metal (against the real difference in Mehl et al., arXiv:2010.07168). So a metal's formation energy can be about 0.1 eV too high for each Sn atom, as our fit to measured intermetallics also finds, with a wide scatter. That changes its energy above the hull only where elemental Sn is a competing phase."], "values": {"formation_energy_eV_per_atom": -0.463, "energy_above_hull_meV_per_atom": 80, "cohesive_energy_eV_per_atom": 3.9, "band_gap_eV": 0.0, "states_at_fermi_level_per_eV_per_atom": 0.45, "unenhanced_sommerfeld_coefficient_mJ_per_K2_per_mol_of_atoms": 1.07, "density_g_per_cm3": 8.08, "volume_Å3_per_atom": 22.89, "magnetic_order": "none", "formation_energy_with_spin_orbit_eV_per_atom": -0.459, "band_gap_with_spin_orbit_eV": 0.0, "states_at_fermi_level_with_spin_orbit_per_eV_per_atom": 0.46, "dimensions_of_bonding": 3, "is_polar": false, "nearest_neighbours_Å": {"Pd–Sn": 2.6, "Sr–Pd": 3.45}, "neighbours": {"Sr": "4 Pd at 3.45 Å and 12 Sn (4 at 3.54, 4 at 3.61 and 4 at 3.68 Å)", "Pd": "6 Sn at 2.60 to 2.84 Å, 3 Pd (2 at 3.03 and 1 at 3.36 Å) and 1 Sr at 3.45 Å", "Sn1": "4 Pd at 2.80 Å, 4 Sn at 3.19 Å and 2 Sr at 3.54 Å", "Sn2": "4 Pd (1 at 2.60, 2 at 2.73 and 1 at 2.84 Å), 2 Sn at 3.19 Å and 2 Sr at 3.61 and 3.68 Å"}, "lowest_mixture_of_other_formulas": [{"formula": "PdSn", "space_group": "Pnma", "share_of_atoms": 0.545, "formation_energy_eV_per_atom": -0.503, "structure_is_from": "the Materials Project"}, {"formula": "SrPdSn3", "space_group": "I4mm", "share_of_atoms": 0.455, "formation_energy_eV_per_atom": -0.591, "structure_is_from": "the Materials Project"}], "energy_above_that_mixture_meV_per_atom": 80}, "structure": {"cell": {"a": 7.076, "c": 10.058}, "sites": [["Sr", "2a", 0, 0, 0], ["Pd", "8i", 0.1679, 0.1679, 0.4068], ["Sn", "4c", 0, 0.5, 0], ["Sn", "8i", 0.1929, 0.1929, 0.6881]], "relaxed_in": "r²SCAN", "before_relaxation": {"source": "a calculated one from the Open Quantum Materials Database", "space_group": "I-42m", "cell": {"a": 7.121, "c": 10.02}, "sites": [["Sr", "2a", 0, 0, 0], ["Pd", "8i", 0.1744, 0.1744, 0.4143], ["Sn", "4c", 0, 0.5, 0], ["Sn", "8i", 0.1841, 0.1841, 0.6957]]}}, "notes_on_the_results": {"notes": ["No lower state came from starting with parallel or opposed spins."]}, "run_times": {"relaxation_and_ground_state": ["The learned potential PET-MAD, first guess at the structure, which DFT may not use (11 atoms): 10 s on 4 vCPUs (AMD EPYC).", "r²SCAN single point, 8 runs (11 atoms): from 9 s (5×5×5 k-mesh, light settings) to 28 s (75 k-points, spin-polarised) on 4 vCPUs (AMD EPYC), summing to 2.6 min.", "r²SCAN single point, 4 runs (spin-polarised, light settings): from 12 s to 17 s (both of those: 22 atoms, 64 k-points) on 16 vCPUs, summing to 59 s.", "r²SCAN relaxation, 2 runs (11 atoms): 12 s (7×7×7 k-mesh, 4 steps) and 13 s (144 k-points, 6 steps) on 16 vCPUs (AMD EPYC).", "r²SCAN single point with band energies (11 atoms, 200 k-points, bands at 90 k-points): 17 s on 16 vCPUs (AMD EPYC).", "r²SCAN single point with density of states (11 atoms, 75 k-points, 600-point k-mesh for the density of states): 31 s on 4 vCPUs (AMD EPYC).", "r²SCAN+SOC single point with density of states (11 atoms, 75 k-points, 600-point k-mesh for the density of states): 31 s on 16 vCPUs (AMD EPYC).", "Together these used 48 vCPU-minutes."]}}